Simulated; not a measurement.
{"formula": "C38H32F2N2Si2", "space_group": "P-1", "property": "Bader charges", "method": {"name": "r²SCAN+rVV10, with Bader's analysis of the density", "program": "our DFT code", "known_error": "In our tests on over 100 crystals, our DFT code's and VASP's mean charges of an element differed by 0.01 e in the median, and by about 0.3 e at most, in perchlorates, where our DFT code's match a calculation with all the electrons."}, "notes": ["Sites are numbered by element in the order of the structure's list, and are given only where an element's atoms differ by 0.05 e or more.", "A Bader charge is not an oxidation state: in a salt it's usually smaller, and in an alloy it also counts how the atoms share the space.", "Our own script averages the atoms' charges, and gives any maximum of the density on a bond between two like atoms of a non-metal or metalloid to those atoms.", "The remaining notes are on the crystal's structure and ground state.", "In a crystal of molecules, the gap in r²SCAN+rVV10 was typically 35 to 45% narrower than by G₀W₀ in our tests."], "values": {"mean_charges_e": {"N": -0.55, "H": 0.05, "Si": 3.03, "C": -0.13, "F": -0.88}, "charges_of_unlike_sites_e": {"H1": 0.05, "H2": 0.06, "H3": 0.09, "H4": 0.04, "H5": 0.05, "H6": 0.04, "H7": 0.06, "H8": 0.03, "H9": 0.05, "H10": 0.04, "H11": 0.05, "H12": 0.06, "H13": 0.05, "H14": 0.06, "H15": 0.05, "H16": 0.04, "C1": -0.03, "C2": -0.05, "C3": -0.04, "C4": -0.03, "C5": -0.03, "C6": 0.37, "C7": -0.03, "C8": -0.75, "C9": 0.0, "C10": -0.05, "C11": -0.71, "C12": -0.03, "C13": -0.04, "C14": -0.06, "C15": -0.72, "C16": -0.05, "C17": -0.04, "C18": -0.05, "C19": -0.05}, "mean_basin_volumes_Å3": {"N": 13.3, "H": 6.7, "Si": 4.2, "C": 11.5, "F": 17.9}}, "structure": {"cell": {"a": 7.775, "b": 8.803, "c": 11.21, "alpha": 94.01, "beta": 105.1, "gamma": 97.41}, "sites": [["N", "2i", 0.0475, 0.0517, 0.0414], ["H", "2i", 0.0215, 0.5798, 0.2323], ["H", "2i", 0.0204, 0.9516, 0.7423], ["H", "2i", 0.1105, 0.841, 0.1768], ["H", "2i", 0.121, 0.7467, 0.4145], ["H", "2i", 0.1452, 0.4554, 0.6128], ["H", "2i", 0.1353, 0.6836, 0.8374], ["H", "2i", 0.2032, 0.9486, 0.5938], ["H", "2i", 0.3044, 0.7258, 0.9813], ["H", "2i", 0.3289, 0.4526, 0.4658], ["H", "2i", 0.351, 0.6355, 0.8499], ["H", "2i", 0.3321, 0.9973, 0.4119], ["H", "2i", 0.381, 0.5245, 0.1157], ["H", "2i", 0.3499, 0.1534, 0.8962], ["H", "2i", 0.3798, 0.3205, 0.7321], ["H", "2i", 0.461, 0.7551, 0.4219], ["H", "2i", 0.4788, 0.9116, 0.9072], ["Si", "2i", 0.3205, 0.2448, 0.2466], ["C", "2i", -0.0003, 0.2382, 0.8853], ["C", "2i", 0.0169, 0.138, 0.3354], ["C", "2i", 0.0404, 0.7471, 0.4803], ["C", "2i", 0.0505, 0.3835, 0.8549], ["C", "2i", 0.0871, 0.8603, 0.5809], ["C", "2i", 0.0882, 0.1953, 1.0006], ["C", "2i", 0.1089, 0.3654, 0.5356], ["C", "2i", 0.1688, 0.2499, 0.3502], ["C", "2i", 0.1913, 0.4869, 0.9359], ["C", "2i", 0.2122, 0.3643, 0.4513], ["C", "2i", 0.2245, 0.2984, 0.0868], ["C", "2i", 0.2478, 0.6417, 0.8997], ["C", "2i", 0.2757, 0.4424, 0.0514], ["C", "2i", 0.4017, 0.9652, 0.344], ["C", "2i", 0.4173, 0.0619, 0.252], ["C", "2i", 0.4202, 0.1201, 0.8291], ["C", "2i", 0.4372, 0.2146, 0.737], ["C", "2i", 0.4733, 0.8281, 0.3495], ["C", "2i", 0.5073, 0.0164, 0.1654], ["F", "2i", 0.4844, 0.3848, 0.3076]], "relaxed_in": "r²SCAN+rVV10", "starting_structure": "a measured one from the Crystallography Open Database"}, "ground_state": {"method": "r²SCAN+rVV10", "program": "our DFT code", "energy_above_hull_meV_per_atom": 215, "magnetic_order": "none"}, "run_times": {"this_property": ["Our DFT code, r²SCAN+rVV10 single point with Bader charges (76 atoms, 60 k-points): 57 s on 16 vCPUs (Intel Xeon)."]}}